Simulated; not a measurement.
{"property": "hyperfine couplings of a paramagnetic defect, as ESR and ENDOR would see them", "host": "cubic BN", "formula": "BN", "defect": "S on a site of N next to a vacancy of N", "symbol": "S_N–v_N", "charge": 1, "spin_S": "1/2", "method": "Every coupling is calculated by DFT, and not measured, in the plane-wave PAW program VASP 6.6.1 (a patched build), with the tensors as in Szász, Hornos, Marsman and Gali (Phys. Rev. B 88, 075202). Each is under its method's name: the screened hybrid HSE06; DD-PBE0, an unscreened hybrid with a share of 1/ε∞ = 0.224 of exact exchange (with ε∞ from r²SCAN in our DFT code); the meta-GGA r²SCAN; or the GGA PBEsol. With less exact exchange a trapped carrier tends to spread further. The cell has 216 sites, on r²SCAN's lattice from our DFT code, with the Γ point alone, a cutoff of 400 eV and the PAW files B, N and S_GW. The starting structure and the spin came from an earlier search over sites, shapes and spins, in r²SCAN and HSE06 in our DFT code. HSE06 relaxed it at that spin, aiming at forces under 0.05 eV/Å. Each method was then made self-consistent at that one structure and spin, from HSE06's orbitals. The contact term includes VASP's perturbative term for the core's polarisation at B and N, which VASP finds with a GGA's potential in every method. It leaves out the frozen core's polarisation at S. The calculation is scalar-relativistic, with no spin–orbit coupling, and so has no g shift and no orbital term. It has no vibrations either. Nuclear spins, moments and abundances are from EasySpin's table, after Stone (IAEA INDC(NDS)-0658 and 0650).", "lab_check": "For nuclei other than transition-metal guests' own, the method passed its check against 73 measured couplings of 45 centres: HSE06's median error in a coupling's size was 7%, with 65 within 30%. DD-PBE0's was 7%, r²SCAN's 10% and PBEsol's 19%. HSE06's median error in 16 measured quadrupole couplings' sizes was 8%, and 58 of 71 centres had the point group of their source's model. Signs weren't checked, and many of the measured values were read from abstracts or from others' tables. Another 8 measured centres have no finished calculation.", "known_error": "In tests in HSE06 on a few centres, the largest coupling of the atom with the most spin changed by up to 7% in a cell twice as large (5 centres, in SiC, AlN, Si₃N₄ and HfO₂), by up to 3% with a higher cutoff and finer grids (9 centres), and by under 1% when relaxed further (10). In the first two of those tests, weaker couplings changed by up to 11% and 6%. All of those were at the Γ point. For five more centres in smaller cells of InGaZnO₄, In₂O₃ and ZnO, three of them at a mean-value point, the higher cutoff and finer grids changed none by over 4%. In narrower gaps the spin reaches further, and the errors are larger: for Se⁺ in Si, in PBEsol, 512 sites on a mesh changed the nearest Si's coupling by about 20%, and a weaker one by over a factor of two. Each PAW file was tested on a few small radicals or free ions, against all-electron X2C in PySCF in the same functional, with the coupling's operator by our own code. Each isotope below has VASP's error in a for the worst test with s-like spin, and for the worst with pure p or d spin, whose a comes from polarisation alone, where there was such a test. Those errors are percentages of the all-electron HSE06 value, and a positive one lies on the side away from zero. With p or d spin, much of r²SCAN's and PBEsol's difference from HSE06 in a is this error in the core's treatment, so b and the atoms' spins compare the functionals more fairly. The field gradients weren't tested in that way. Quadrupole couplings of B, Zn, Ga, Ge and In may be somewhat off. Searching 61 defects again, with three times the random moves, found a lower state at 7 of their 183 stable charges (4%).", "definitions": "Couplings are for H = S·A·I, with the state's whole spin S, and include the sign of the isotope's magnetic moment. The isotropic part a is the contact term. The axial part b is half of the dipolar principal value of largest size, so an axial tensor has a + 2b along its axis and a − b across it. At g = 2, 28.0 MHz splits a line by 1 mT. Vzz is the electric field gradient's principal value of largest size, and η is |Vxx − Vyy|/|Vzz|. In the methods other than HSE06, b and Vzz are from the principal values whose axes lie nearest to HSE06's. An atom's spin is the net spin, in electrons, of all the space that is nearer to it than to any other atom, so a vacancy's is shared among its neighbours. The parts by angular momentum are those within its PAW sphere, which misses much of a diffuse orbital and can take in some of a neighbour's. Places are in Å from the defect's middle. They and the axes are in the Cartesian frame of the primitive cell below. A small v is a vacancy.", "notes": ["The search met a lower state, at this charge or another, in which the host had rearranged further or another defect had formed. That state wasn't taken as a start."], "structure_in_HSE06": {"in_words": "One S lies on a 4-fold site of N, with 4 B at 1.79 to 1.87 Å. A 4-fold site of N is empty, 2.40 Å from the S. Of the host's other atoms, these have drawn together: B–B from 2.55 to 2.00 Å.", "atoms_as_element_x_y_z_spin": ["S -0.85 0.85 0.01 0.02", "B 0.24 -0.24 1.08 0.12", "B 1.66 -1.66 1.01 0.10", "B 1.80 0.11 -1.04 0.25", "B -0.11 -1.80 -1.04 0.25", "B -1.97 -0.08 -1.04 0.00", "B 0.08 1.97 -1.04 0.00", "B -1.94 1.94 1.01 0.00"]}, "spin_on_all_atoms_by_element": {"HSE06": {"B": 0.82, "N": 0.17, "S": 0.02}, "DD-PBE0": {"B": 0.82, "N": 0.17, "S": 0.02}, "r²SCAN": {"B": 0.83, "N": 0.16, "S": 0.01}, "PBEsol": {"B": 0.8, "N": 0.18, "S": 0.02}}, "isotopes": {"³³S": {"I": "3/2", "γ/2π_MHz/T": 3.272, "Q_barn": -0.0678, "natural_abundance_percent": 0.76, "tests_on_radicals": {"with s-like spin": {"all_electron_a_in_HSE06_MHz": 230, "VASP's_error_percent": {"HSE06": 1, "r²SCAN": -3, "PBEsol": 3}}, "with pure p spin": {"all_electron_a_in_HSE06_MHz": 34.3, "VASP's_error_percent": {"HSE06": -1, "r²SCAN": -18, "PBEsol": 18}}, "VASP's_error_in_b_in_HSE06_percent": 0}}, "¹¹B": {"I": "3/2", "γ/2π_MHz/T": 13.663, "Q_barn": 0.04059, "natural_abundance_percent": 80.1, "tests_on_radicals": {"with s-like spin": {"all_electron_a_in_HSE06_MHz": 375, "VASP's_error_percent": {"HSE06": 1, "r²SCAN": 2, "PBEsol": 4}}, "with pure p spin": {"all_electron_a_in_HSE06_MHz": -22.0, "VASP's_error_percent": {"HSE06": 99, "r²SCAN": -81, "PBEsol": 5}}, "VASP's_error_in_b_in_HSE06_percent": 2}}, "¹⁴N": {"I": "1", "γ/2π_MHz/T": 3.078, "Q_barn": 0.02044, "natural_abundance_percent": 99.632, "tests_on_radicals": {"with s-like spin": {"all_electron_a_in_HSE06_MHz": 127, "VASP's_error_percent": {"HSE06": 2, "r²SCAN": 13, "PBEsol": 5}}, "with pure p spin": {"all_electron_a_in_HSE06_MHz": 26.2, "VASP's_error_percent": {"HSE06": 6, "r²SCAN": 67, "PBEsol": 22}}, "VASP's_error_in_b_in_HSE06_percent": 3}}}, "about_the_shells": "No symmetry was imposed on the runs. The approximate point group has those of the crystal's operations that keep the nearby atoms within 0.07 Å (0.2 Å in a flexible network, if its bonds match), and the main spins and their couplings within 15%, in HSE06 or on a mesh if one was run. Spins and tensors are averaged over it, since the supercell and its k-point often have less symmetry than the defect. Where they split like nuclei by more than that, the group found is too low. A shell is the nuclei of one element that lie about as far from the defect's middle and whose principal values match within about 5% of the largest, by symmetry or by chance. Its values are their mean, and its place, neighbours and axis are those of one of them. Only the defect's own atoms, those with the most spin and the most strongly coupled are given, and none that lies nearly as close to the defect's image in the next cell. The values are for one frozen structure, whose spin can be gathered on fewer atoms than ESR finds. A real centre that hops or tunnels between like distortions shows their average, and one on another of the host's sites may differ.", "approximate_point_group": "Cs", "shells": [{"nucleus": "³³S", "count": 1, "role": "the defect's own", "place_Å": "-0.85 0.85 0.01", "from_the_nearest_atom_with_the_most_spin_Å": 2.95, "neighbours": "4 B at 1.79 to 1.87 Å", "spin_on_each_atom": {"HSE06": 0.017, "DD-PBE0": 0.017, "r²SCAN": 0.015, "PBEsol": 0.019}, "spin_in_its_sphere_in_HSE06": {"s": 0.002, "p": 0.012, "d": -0.001}, "isotropic_a_MHz": {"HSE06": 8.88, "DD-PBE0": 8.86, "r²SCAN": 7.9, "PBEsol": 9.9}, "axial_b_MHz": {"HSE06": 2.1, "DD-PBE0": 2.11, "r²SCAN": 1.9, "PBEsol": 2.29}, "principal_values_in_HSE06_MHz": [13.1, 6.96, 6.6], "axis_of_b_in_HSE06": "0.45 -0.45 0.77", "quadrupole_coupling_eQVzz/h_MHz": {"HSE06": -3.92, "DD-PBE0": -3.93, "r²SCAN": -4.02, "PBEsol": -4.15}, "η_in_HSE06": 0.36}, {"nucleus": "¹¹B", "count": 1, "place_Å": "0.24 -0.24 1.08", "from_the_nearest_atom_with_the_most_spin_Å": 2.66, "neighbours": "2 N at 1.55 Å, 1 S at 1.87 Å and 1 B at 2.00 Å", "spin_on_each_atom": {"HSE06": 0.124, "DD-PBE0": 0.125, "r²SCAN": 0.126, "PBEsol": 0.134}, "spin_in_its_sphere_in_HSE06": {"s": 0.025, "p": 0.057}, "isotropic_a_MHz": {"HSE06": 128, "DD-PBE0": 128, "r²SCAN": 139, "PBEsol": 129}, "core's_part_of_a_in_HSE06_MHz": -6.76, "axial_b_MHz": {"HSE06": 11.0, "DD-PBE0": 10.9, "r²SCAN": 12.1, "PBEsol": 10.5}, "principal_values_in_HSE06_MHz": [150, 117, 117], "axis_of_b_in_HSE06": "0.71 -0.71 -0.04", "quadrupole_coupling_eQVzz/h_MHz": {"HSE06": 1.54, "DD-PBE0": 1.53, "r²SCAN": 1.53, "PBEsol": 1.4}, "η_in_HSE06": 0.47}, {"nucleus": "¹¹B", "count": 2, "role": "the one with the most spin in HSE06", "place_Å": "1.80 0.11 -1.04", "neighbours": "3 N at 1.50 to 1.55 Å", "spin_on_each_atom": {"HSE06": 0.248, "DD-PBE0": 0.248, "r²SCAN": 0.254, "PBEsol": 0.224}, "spin_in_its_sphere_in_HSE06": {"s": 0.024, "p": 0.123}, "isotropic_a_MHz": {"HSE06": 98.1, "DD-PBE0": 97.9, "r²SCAN": 126, "PBEsol": 86.1}, "core's_part_of_a_in_HSE06_MHz": -21.3, "axial_b_MHz": {"HSE06": 16.9, "DD-PBE0": 16.9, "r²SCAN": 17.9, "PBEsol": 15.7}, "principal_values_in_HSE06_MHz": [132, 82.1, 80.3], "axis_of_b_in_HSE06": "0.64 0.58 -0.50", "quadrupole_coupling_eQVzz/h_MHz": {"HSE06": 1.77, "DD-PBE0": 1.76, "r²SCAN": 1.66, "PBEsol": 1.58}, "η_in_HSE06": 0.27}, {"nucleus": "¹¹B", "count": 1, "place_Å": "1.66 -1.66 1.01", "from_the_nearest_atom_with_the_most_spin_Å": 2.71, "neighbours": "3 N at 1.54 to 1.66 Å and 1 B at 2.00 Å", "spin_on_each_atom": {"HSE06": 0.103, "DD-PBE0": 0.104, "r²SCAN": 0.101, "PBEsol": 0.111}, "spin_in_its_sphere_in_HSE06": {"s": 0.014, "p": 0.053}, "isotropic_a_MHz": {"HSE06": 66.3, "DD-PBE0": 66.7, "r²SCAN": 70.7, "PBEsol": 69.0}, "core's_part_of_a_in_HSE06_MHz": -8.12, "axial_b_MHz": {"HSE06": 9.46, "DD-PBE0": 9.47, "r²SCAN": 9.98, "PBEsol": 9.32}, "principal_values_in_HSE06_MHz": [85.2, 57.6, 56.1], "axis_of_b_in_HSE06": "-0.70 0.70 -0.15", "quadrupole_coupling_eQVzz/h_MHz": {"HSE06": 0.79, "DD-PBE0": 0.78, "r²SCAN": 0.8, "PBEsol": 0.74}, "η_in_HSE06": 0.36}, {"nucleus": "¹⁴N", "count": 2, "place_Å": "-0.94 -0.90 1.84", "from_the_nearest_atom_with_the_most_spin_Å": 3.14, "neighbours": "4 B at 1.55 to 1.58 Å", "spin_on_each_atom": {"HSE06": 0.016, "DD-PBE0": 0.016, "r²SCAN": 0.017, "PBEsol": 0.016}, "spin_in_its_sphere_in_HSE06": {"s": 0.003, "p": 0.01}, "isotropic_a_MHz": {"HSE06": 11.0, "DD-PBE0": 11.0, "r²SCAN": 11.9, "PBEsol": 11.4}, "core's_part_of_a_in_HSE06_MHz": -0.59, "axial_b_MHz": {"HSE06": 0.99, "DD-PBE0": 0.98, "r²SCAN": 1.01, "PBEsol": 0.97}, "principal_values_in_HSE06_MHz": [13.0, 10.1, 9.94], "axis_of_b_in_HSE06": "0.80 0.17 -0.58", "quadrupole_coupling_eQVzz/h_MHz": {"HSE06": 0.65, "DD-PBE0": 0.65, "r²SCAN": 0.66, "PBEsol": 0.63}, "η_in_HSE06": 0.95}, {"nucleus": "¹⁴N", "count": 2, "place_Å": "2.67 -0.84 1.84", "from_the_nearest_atom_with_the_most_spin_Å": 3.15, "neighbours": "4 B at 1.54 to 1.56 Å", "spin_on_each_atom": {"HSE06": 0.02, "DD-PBE0": 0.02, "r²SCAN": 0.021, "PBEsol": 0.021}, "spin_in_its_sphere_in_HSE06": {"s": 0.003, "p": 0.012}, "isotropic_a_MHz": {"HSE06": 9.9, "DD-PBE0": 9.86, "r²SCAN": 11.0, "PBEsol": 9.98}, "core's_part_of_a_in_HSE06_MHz": -0.82, "axial_b_MHz": {"HSE06": 1.2, "DD-PBE0": 1.2, "r²SCAN": 1.27, "PBEsol": 1.24}, "principal_values_in_HSE06_MHz": [12.3, 8.74, 8.66], "axis_of_b_in_HSE06": "0.85 0.00 0.52", "quadrupole_coupling_eQVzz/h_MHz": {"HSE06": -0.22, "DD-PBE0": -0.22, "r²SCAN": -0.22, "PBEsol": -0.22}, "η_in_HSE06": 0.55}, {"nucleus": "¹¹B", "count": 3, "place_Å": "-1.88 -1.78 -2.77", "from_the_nearest_atom_with_the_most_spin_Å": 2.48, "neighbours": "4 N at 1.55 to 1.56 Å", "spin_on_each_atom": {"HSE06": 0.008, "DD-PBE0": 0.008, "r²SCAN": 0.008, "PBEsol": 0.008}, "spin_in_its_sphere_in_HSE06": {"s": 0.002, "p": 0.004}, "isotropic_a_MHz": {"HSE06": 8.29, "DD-PBE0": 8.26, "r²SCAN": 9.17, "PBEsol": 7.55}, "core's_part_of_a_in_HSE06_MHz": -0.63, "axial_b_MHz": {"HSE06": 1.05, "DD-PBE0": 1.05, "r²SCAN": 1.06, "PBEsol": 0.98}, "principal_values_in_HSE06_MHz": [10.4, 7.36, 7.12], "axis_of_b_in_HSE06": "0.56 0.62 0.54", "quadrupole_coupling_eQVzz/h_MHz": {"HSE06": 0.26, "DD-PBE0": 0.26, "r²SCAN": 0.27, "PBEsol": 0.26}, "η_in_HSE06": 0.78}, {"nucleus": "¹¹B", "count": 2, "place_Å": "3.57 0.06 -2.74", "from_the_nearest_atom_with_the_most_spin_Å": 2.45, "neighbours": "4 N at 1.55 to 1.57 Å", "spin_on_each_atom": {"HSE06": 0.009, "DD-PBE0": 0.009, "r²SCAN": 0.009, "PBEsol": 0.009}, "spin_in_its_sphere_in_HSE06": {"s": 0.002, "p": 0.005}, "isotropic_a_MHz": {"HSE06": 8.29, "DD-PBE0": 8.28, "r²SCAN": 9.18, "PBEsol": 7.73}, "core's_part_of_a_in_HSE06_MHz": -0.71, "axial_b_MHz": {"HSE06": 1.04, "DD-PBE0": 1.04, "r²SCAN": 1.05, "PBEsol": 0.97}, "principal_values_in_HSE06_MHz": [10.4, 7.37, 7.14], "axis_of_b_in_HSE06": "0.57 0.62 -0.55", "quadrupole_coupling_eQVzz/h_MHz": {"HSE06": 0.26, "DD-PBE0": 0.26, "r²SCAN": 0.27, "PBEsol": 0.26}, "η_in_HSE06": 0.63}], "agreement_between_methods": {"about": "Each is against HSE06. The overlap is 1 − Σ|s − s′|/Σ(|s| + |s′|) over all atoms, and is 1 where their spins are the same. The counts and the mean are over the shells above that have a principal value of 5 MHz or more in HSE06, and the mean is of the changes' sizes, in the principal value whose axis lies nearest to that of HSE06's largest. DD-PBE0 has nearly HSE06's share of exact exchange in this host, so their agreement is little test.", "DD-PBE0": {"overlap_of_the_atoms'_spins": 1.0, "shells_with_the_same_sign_of_a": "8 of 8", "same_strongest_shell": true, "mean_change_in_the_largest_principal_value_percent": 0}, "r²SCAN": {"overlap_of_the_atoms'_spins": 0.98, "shells_with_the_same_sign_of_a": "8 of 8", "same_strongest_shell": true, "mean_change_in_the_largest_principal_value_percent": 10}, "PBEsol": {"overlap_of_the_atoms'_spins": 0.95, "shells_with_the_same_sign_of_a": "8 of 8", "same_strongest_shell": true, "mean_change_in_the_largest_principal_value_percent": 5}}, "host_crystal": {"space_group": "F-43m", "primitive_cell_Å": ["1.8049 -1.8049 0.0000", "-1.8049 0.0000 -1.8049", "1.8049 1.8049 0.0000"], "supercell_matrix": [[-3, 0, 3], [-3, 0, -3], [-3, -6, -3]], "nearest_image_Å": 10.8}, "run_times": ["a rough start in PBEsol or PBEsol+U, an HSE06 relaxation, and the couplings in HSE06 and then in the three other methods, in VASP (215 atoms): 2,291 s on 16 vCPUs (AMD EPYC)."]}